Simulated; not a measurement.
{"formula": "ThOs2Ge2", "space_group": "I4/mmm", "property": "Mössbauer parameters", "of": {"nucleus": "189Os"}, "method": {"name": "r²SCAN", "program": "dft", "known_error": "These runs use's own PAW data, which differ from the ground state's."}, "notes": ["The parameters are for atoms at rest. Velocities are for the γ ray of 36.2 keV. The coupling is eQVzz, for the ground level's tabulated quadrupole moment Q of +860 mb (Stone, IAEA, INDC(NDS)-0833, 2021).", "The isomer shift is against a source of ¹⁸⁹Ir, from the density at the nucleus by a straight line that is fitted to the measured shifts of 5 sites. So few sites, none of them in an alloy, make the known error itself unsure, and three of them are complex ions, which we calculated in salts of our own choice. We haven't compared this nucleus's calculated couplings with measured ones.", "Spin–orbit coupling is left out, which can move the gradients at and beside Th and Os. In our tests it moved some heavy elements' by next to nothing, and Bi's in Bi₂Se₃ by over half."], "structure": {"cell": {"a": 4.305, "c": 9.925}, "sites": [["Th", "2a", 0, 0, 0], ["Os", "4d", 0, 0.5, 0.25], ["Ge", "4e", 0, 0, 0.3699]], "relaxed_in": "r²SCAN", "starting_structure": "a calculated one from the Materials Project"}, "values": {"sites": {"Os": {"isomer_shift_mm_per_s": 0.61, "quadrupole_coupling_mm_per_s": 3.96, "Vzz_1e21_V_per_m2": 5.55, "asymmetry": 0, "Vzz_axis": "along c"}}}, "ground_state": {"method": "r²SCAN", "program": "dft", "energy_above_hull_meV_per_atom": 11, "magnetic_order": "none"}, "notes_on_the_results": {"notes": ["By Löwdin's projections in the DFT code, Os's d orbitals hold 7.20 electrons, and dxy + dx²−y² − (dxz + dyz)/2 − dz² is −0.16, with z along the axis of Vzz. These counts move charge from anions to cations, so they compare only between sites with like neighbours, and to about 0.03 electron. A positive imbalance makes Vzz more positive, but uneven p orbitals, which aren't counted, often outweigh it."]}, "run_times": {"this_property": ["r²SCAN single point with electric field gradients (5 atoms, 4,500 k-points): 2.0 min on 4 vCPUs (Intel Xeon).", "r²SCAN single point with electric field gradients on a coarser k-mesh as a check (5 atoms, 2,025 k-points): 27 s on 4 vCPUs (Intel Xeon).", "r²SCAN single point (5 atoms, 972 k-points): 12 s on 4 vCPUs (AMD EPYC).", "Together these used 11 vCPU-minutes."]}}